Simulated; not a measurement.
{"formula": "TiW3", "space_group": "Fm-3m", "property": "Bader charges", "method": {"name": "r²SCAN, with Bader's analysis of the density", "program": "our DFT code", "known_error": "In our tests on over 100 crystals, our DFT code's and VASP's mean charges of an element differed by 0.01 e in the median, and by about 0.3 e at most, in perchlorates, where our DFT code's match a calculation with all the electrons."}, "notes": ["Sites are numbered by element in the order of the structure's list, and are given only where an element's atoms differ by 0.05 e or more.", "A Bader charge is not an oxidation state: in a salt it's usually smaller, and in an alloy it also counts how the atoms share the space.", "Our own script averages the atoms' charges, and gives any maximum of the density on a bond between two like atoms of a non-metal or metalloid to those atoms.", "Electrons between the atoms, as in an electride, count as an atom's unless the density has a maximum there.", "The values leave out spin–orbit coupling."], "caution": "The crystal's structure or ground state is in some doubt; see the notes after the results.", "structure": {"cell": {"a": 6.32}, "sites": [["Ti", "4a", 0, 0, 0], ["W", "4b", 0.5, 0.5, 0.5], ["W", "8c", 0.25, 0.25, 0.25]], "relaxed_in": "r²SCAN", "starting_structure": "an ordered model of a disordered alloy, made by putting other elements into a structure from the Materials Project or the Crystallography Open Database and relaxing it with the learned potential PET-OMat"}, "values": {"mean_charges_e": {"Ti": 1.23, "W": -0.41}, "charges_of_unlike_sites_e": {"W1": -0.3, "W2": -0.46}, "mean_basin_volumes_Å3": {"Ti": 9.5, "W": 17.9}}, "ground_state": {"method": "r²SCAN", "program": "our DFT code", "energy_above_hull_meV_per_atom": 35, "magnetic_order": "none"}, "notes_on_the_results": {"notes": ["The remaining notes are on the crystal's structure and ground state.", "Another structure of this formula, one built by analogy with a form of TiMo₃, in space group Immm, lies 12 meV per atom below the crystal."]}, "run_times": {"this_property": ["Our DFT code, r²SCAN single point with Bader charges (4 atoms, 15×15×15 k-mesh): 13 s on 4 vCPUs (AMD EPYC)."]}}